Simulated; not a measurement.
{"formula": "CuAlSnS4", "space_group": "Imma", "property": "relaxed structure and formation energy", "method": {"name": "r²SCAN", "program": "dft", "known_error": "On compounds other than oxides and halides in our tests, it missed measured formation enthalpies by 0.06 eV per atom and volumes by 1.6% on average. Its competing phases and elements may have used any of our builds. Put on one zero, their energies agreed within 0.13 meV per atom in nine of ten, but about one magnetic run in fifty ended in another state."}, "notes": ["A learned potential took the relaxation's first steps, and DFT finished it. No distortion of lower symmetry was looked for, except any that an order of spins or orbitals brings, so the crystal may be unstable against one.", "The values with spin–orbit coupling rest on a further run, with no atom moved. All the others leave it out.", "The hull is built from a list of measured and predicted phases of these elements, in the same method. Most of those were relaxed by a learned potential and then loosely by DFT, which in a few left the potential's cell as it was.", "In our tests the cohesive energies of 22 transition metals missed by 0.4 eV per atom on average, and a compound carries its elements' errors in proportion.", "A label such as S1 counts that element's sites, in the structure's order.", "The formation energy is relative to fcc Cu, fcc Al, grey Sn and orthorhombic S₈.", "Our list of phases has no other structure of this formula, so none was compared.", "The relaxed crystal is itself among the listed phases, one from the Materials Project.", "r²SCAN puts Cu's and Ag's filled d levels too high, so such a compound's gap is typically 0.6 to 1.1 eV too narrow, and can close."], "structure": {"cell": {"a": 7.151, "b": 7.288, "c": 10.189}, "sites": [["Cu", "4e", 0, 0.25, 0.6333], ["Al", "4c", 0.25, 0.25, 0.25], ["Sn", "4a", 0, 0, 0], ["S", "8h", 0, 0.0212, 0.2492], ["S", "8i", 0.2493, 0.25, 0.4903]], "relaxed_in": "r²SCAN", "before_relaxation": {"source": "a calculated one from the Materials Project", "space_group": "Imma", "cell": {"a": 7.214, "b": 7.331, "c": 10.268}, "sites": [["Cu", "4e", 0, 0.25, 0.6298], ["Al", "4c", 0.25, 0.25, 0.25], ["Sn", "4a", 0, 0, 0], ["S", "8h", 0, 0.0216, 0.2506], ["S", "8i", 0.2494, 0.25, 0.4883]]}}, "values": {"formation_energy_eV_per_atom": -0.769, "energy_above_hull_meV_per_atom": 0, "cohesive_energy_eV_per_atom": 3.99, "band_gap_eV": 0.86, "gap_is_direct": false, "least_direct_gap_eV": 0.87, "density_g_per_cm3": 4.22, "volume_Å3_per_atom": 18.97, "magnetic_order": "none", "formation_energy_with_spin_orbit_eV_per_atom": -0.767, "band_gap_with_spin_orbit_eV": 0.85, "least_direct_gap_with_spin_orbit_eV": 0.87, "dimensions_of_bonding": 3, "is_polar": false, "nearest_neighbours_Å": {"Cu–S": 2.3, "Al–S": 2.44, "Sn–S": 2.54}, "neighbours": {"Cu": "4 S (2 at 2.30 and 2 at 2.31 Å) [CuS₄ tetrahedron, angles 101 to 118°]", "Al": "6 S (4 at 2.44 and 2 at 2.45 Å) [AlS₆ octahedron, angles 86 to 94°]", "Sn": "6 S (2 at 2.54 and 4 at 2.56 Å) [SnS₆ octahedron, angles 85 to 95°]", "S1": "1 Cu at 2.31 Å, 2 Al at 2.44 Å and 1 Sn at 2.54 Å", "S2": "1 Cu at 2.30 Å, 1 Al at 2.45 Å and 2 Sn at 2.56 Å"}, "shortest_distances_of_other_pairs_Å": {"Al–Al": 3.58, "Al–Sn": 3.61, "Sn–Sn": 3.64}, "lowest_mixture_of_other_formulas": [{"formula": "CuAlS2", "space_group": "I-42d", "share_of_atoms": 0.571, "formation_energy_eV_per_atom": -0.971, "structure_is_from": "the Materials Project"}, {"formula": "SnS2", "space_group": "P-3m1", "share_of_atoms": 0.429, "formation_energy_eV_per_atom": -0.492, "structure_is_from": "the Materials Project"}], "energy_above_that_mixture_meV_per_atom": -4}, "measured": ["Measured on CuAlSnS4 (α, cubic): density 4.08 g/cm³ (direct density measurement).", "Measured on CuAlSnS4 (spinel, Fd-3m): density 4.171 g/cm³ (X-ray density)."], "notes_on_the_results": {"notes": ["Through its 4 S, Cu shares corners with 6 Al and 6 Sn. Through its 6 S, Al shares edges with 2 Al and 4 Sn, and corners with 6 Cu. Through its 6 S, Sn shares edges with 4 Al and 2 Sn, and corners with 6 Cu.", "No moments survive from a start with parallel spins.", "The band gap is indirect, from a point near k = (0.2, 0.13, 0.33) to Γ. At their nearest, the two edges' k-points lie 0.29 Å⁻¹ apart. The least direct gap lies at Γ. Here k is in the reciprocal axes of the conventional cell."]}, "run_times": {"relaxation_and_ground_state": ["The learned potential PET-MAD, first guess at the structure, which DFT may not use (14 atoms): 13 s on 4 vCPUs (AMD EPYC).", "r²SCAN single point, 4 runs (14 atoms): from 8 s (48 k-points) to 19 s (48 k-points, spin-polarised) on 4 vCPUs (AMD EPYC), summing to 60 s.", "r²SCAN relaxation (14 atoms, 4×4×4 k-mesh, 4 steps): 8 s on 16 vCPUs (AMD EPYC).", "r²SCAN single point with band energies (14 atoms, 108 k-points, bands at 96 k-points): 10 s on 16 vCPUs (AMD EPYC).", "r²SCAN single point with band energies (14 atoms, 108 k-points, bands at 37 k-points): 21 s on 4 vCPUs (AMD EPYC).", "r²SCAN+SOC single point with band energies (14 atoms, 48 k-points, bands at 11 k-points): 10 s on 16 vCPUs (AMD EPYC).", "Together these used 14 vCPU-minutes."]}}